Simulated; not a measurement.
{"formula": "Co3B", "space_group": "Pnma", "property": "optical response and colour of a metal", "method": {"name": "r²SCAN", "program": "dft", "known_error": "In our tests on 21 metals, its reflectance near 633 nm missed the measured one by 4 percentage points in the median, but by 19 to 28 in copper, TiN and AuAl₂, and in an earlier test by 38 in VN."}, "notes": ["The spectrum is that of independent particles, without local fields or spin–orbit coupling. The free electrons' damping isn't calculated, but taken as 0.1 eV. The transitions between bands are smeared by 0.1 eV, and their lifetimes, which would smooth peaks and dips, are left out.", "A reflectance is a flat surface's at normal incidence, and the colour is that of its mirror reflection in daylight. They and ε are means over polarisations. The film is free-standing and has that mean ε, and the sunlight is AM1.5G. The sphere is far smaller than the wavelength, and a value for a range is a mean over photon energy.", "These are the figures of the magnetic order that is given, and can change much with that order. The plasma energy and colour can be far off if the moments are false.", "The lowest plasmon is taken as the first energy at which ε₁ rises through zero with an ε₂ under 2, or under 5 if that zero is sharp. The strongest peak of energy loss can lie far higher. Over 8 eV ε₁ often grazes zero, so the plasmon can be many eV wide, and another zero could have counted. Its energy hasn't been tested against measurement.", "The remaining notes are on the crystal's structure and ground state.", "r²SCAN puts the magnetic metals Cr, Fe and Co too low in energy beside many of their compounds, so one that has been made can seem unstable, most of all where that element is among its competing phases.", "r²SCAN can give a metal moments that are too large, or that the real one lacks, and can choose the wrong order."], "structure": {"cell": {"a": 5.11, "b": 6.571, "c": 4.403}, "sites": [["Co", "4c", 0.0228, 0.25, 0.1344], ["Co", "8d", 0.1838, 0.0594, 0.6507], ["B", "4c", 0.3801, 0.25, 0.9392]], "relaxed_in": "r²SCAN", "starting_structure": "a measured one from the Crystallography Open Database"}, "values": {"unscreened_plasma_energy_of_free_electrons_eV": 3.08, "least_unscreened_plasma_energy_over_polarisations_eV": 2.89, "polarisation_of_plasmon_and_onset": "along b", "lowest_plasmon_eV": 22.32, "interband_onset_eV": null, "reflectance_percent": {"450 nm": 58, "550 nm": 59, "633 nm": 62, "650 nm": 62}, "permittivity_at_633_nm": {"ε1": -5.3, "ε2": 27}, "interband_ε2": {"0.5 eV": 106, "0.75 eV": 74, "1 eV": 54, "1.25 eV": 42, "1.5 eV": 32, "2 eV": 25, "3 eV": 14, "5 eV": 8.2}, "plasmonic_quality_−ε1/ε2_at_633_nm": 0.2, "colour_CIELAB": {"L*": 82, "a*": 2, "b*": 2, "C*": 3}, "sunlight_absorbed_by_an_opaque_piece_percent": 36, "daylight_through_a_10_nm_film_percent": 19, "width_of_hyperbolic_range_eV": 0.0, "absorption_of_a_small_sphere_in_water_um2_per_um3": {"400 to 700 nm": 14, "700 to 1350 nm": 4.0}, "mean_interband_ε2_from_800_to_2500_nm": 58}, "ground_state": {"method": "r²SCAN", "program": "dft", "energy_above_hull_meV_per_atom": 36, "magnetic_order": "ferromagnetic"}, "notes_on_the_results": {"notes": ["The DFT code found the electrons' ground state again for the spectrum, with its own PAW datasets, at the structure that an earlier build had relaxed. The spectrum's ε₁ includes, at each photon energy, the part from the empty bands above those that are summed, and from the atoms' cores where their datasets allow that.", "The free electrons' plasma energy is 3.08 eV (2.9 along a, 3.2 along b and 3.1 along c). The plasmon is given for light polarised along b, where the crystal conducts best. That polarisation's ε₁ first rises through zero at 9.69 eV, but with an ε₂ of 2.5 that is too damped to count as a plasmon. With such a loss a zero counts only if its width is under a fifth of its energy, and this one's is 3.47 eV. The lowest zero that is sharp, or has little loss, is the plasmon at 22.32 eV.", "For light polarised along b, the ε₂ of the transitions between bands is already over 1 at 0.3 eV, the lowest energy that is looked at, so no onset is given. A clear window, in which it stays under 1 just above the plasmon, is looked for only where the plasmon lies under 5 eV.", "At 633 nm, depending on the polarisation, it reflects 61% along a, 60% along b and 65% along c, a contrast of 5 points.", "The absorption of a small sphere of it in water has no strong, clear peak between 0.5 and 5 eV, but rises to 64 μm² per μm³ by 5 eV. The sphere's plasmon needs ε₁ near −3.5 and a small ε₂.", "From 0.70 eV to 1.09 eV, ε₁ is negative for one polarisation and positive for another, and that is the widest of several such stretches. But to count as hyperbolic it has to be larger in size than ε₂ in both, and no such range is 0.05 eV wide. Within that stretch it comes nearest at 0.96 eV, where ε is −12 + 58i along a, −16 + 52i along b and 3.5 + 60i along c.", "ε₁ only grazes zero at the plasmon of 22.32 eV, so a small change in ε₁ would remove that crossing. At energies just above the plasmon it stays under 0.01, and it turns negative again at 22.47 eV. Its widest positive stretch after that is from 22.77 eV to the spectrum's end, at 24.00 eV."]}, "run_times": {"this_property": ["r²SCAN single point with independent-particle optics (16 atoms, 560 k-points, 112 empty bands, k·p interpolation between 280 of the k-points, spin-polarised): 88 s on 16 vCPUs (Intel Xeon)."]}}